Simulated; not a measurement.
{"series": "Core levels of the products of the adsorption of HBr on NHx-ended silicon nitride", "what_changes": "its form and face", "about": "These values are gathered from the members' own records, and the series may have further members that aren't given here. A pair of members is compared in the methods that have both. The methods disagree on it if two put it in opposite orders, each by more than any stated margin, and it's otherwise too close to tell if one is within that margin. Signs are counted likewise. A percentage is null where the mean size is within the margin. Agreement between methods doesn't show that they're right.", "quantities": [{"quantity": "Br 3d5/2 binding energy from the clean face's vacuum level, in eV", "methods_and_checks": ["Plane-wave PAW DFT in VASP 6.6.1, as the difference of total energies with and without a core hole, corrected on a surface for the hole's periodic images. Each functional takes the same structure, which r²SCAN+rVV10 in our DFT code relaxed, mostly from a learned potential's proposal. Each element's binding energies are tied to one measured line, so the functionals' agreement on their size shows little, and it's their changes between members that test them. The runs have a frozen core, and on our test molecules r²SCAN's 2p shifts of Al, Si, P and S were on average 6 to 7% larger than all-electron PySCF's, by up to 0.6 eV, and some metals' were off by as large a share or more. A small shift whose initial- and final-state parts nearly cancel can be off by a larger one. A member with unlike atoms of an element gives the sort that its note names. Unless the quantity names an element, that atom can be of another element from one member to the next, as the one that binds comes first. Outside metals each face has its own zero, its vacuum level, so a change of binding energy between faces includes that of their potentials, and spectra wouldn't show it as it stands. Members can differ in their site and coverage, and their own records have the known errors."], "members": [{"member": "β-Si₃N₄(0001) with 6.0 NH₂ and 6.0 NH per nm²", "note": "3d5/2 of Br (which has no bond to the surface); its sort is unchecked against measurements", "r²SCAN": 71.19, "HSE06": 71.14, "PBEsol": 71.32}, {"member": "β-Si₃N₄(10-10) with 4.5 NH₂ and 4.5 NH per nm²", "note": "3d5/2 of Br (which has no bond to the surface); its sort is unchecked against measurements", "r²SCAN": 71.92, "HSE06": 71.87, "PBEsol": 72.04}, {"member": "amorphous Si₃N₄ with 4.3 NH₂ and 4.3 NH per nm²", "note": "3d5/2 of Br (which has no bond to the surface); its sort is unchecked against measurements", "r²SCAN": 71.33, "HSE06": 71.28, "PBEsol": 71.49}], "agreement": {"margin": 0.1, "all methods": {"on_each_member's_sign": {"agree": 3, "disagree": 0}, "on_each_pair's_order": {"agree": 3, "disagree": 0}}, "HSE06 against r²SCAN": {"on_each_member's_sign": {"agree": 3, "disagree": 0}, "on_each_pair's_order": {"agree": 3, "disagree": 0}, "mean_difference": -0.05, "mean_absolute_difference_as_percent_of_the_mean_size": 0.1, "mean_absolute_difference_in_changes_between_members_as_percent_of_their_mean_size": 0.0}, "PBEsol against r²SCAN": {"on_each_member's_sign": {"agree": 3, "disagree": 0}, "on_each_pair's_order": {"agree": 3, "disagree": 0}, "mean_difference": 0.137, "mean_absolute_difference_as_percent_of_the_mean_size": 0.2, "mean_absolute_difference_in_changes_between_members_as_percent_of_their_mean_size": 5.5}}}, {"quantity": "shift from free HBr's Br bonded to H, in eV", "methods_and_checks": ["Plane-wave PAW DFT in VASP 6.6.1, as the difference of total energies with and without a core hole, corrected on a surface for the hole's periodic images. Each functional takes the same structure, which r²SCAN+rVV10 in our DFT code relaxed, mostly from a learned potential's proposal. Each element's binding energies are tied to one measured line, so the functionals' agreement on their size shows little, and it's their changes between members that test them. The runs have a frozen core, and on our test molecules r²SCAN's 2p shifts of Al, Si, P and S were on average 6 to 7% larger than all-electron PySCF's, by up to 0.6 eV, and some metals' were off by as large a share or more. A small shift whose initial- and final-state parts nearly cancel can be off by a larger one. A member with unlike atoms of an element gives the sort that its note names. Unless the quantity names an element, that atom can be of another element from one member to the next, as the one that binds comes first. Outside metals each face has its own zero, its vacuum level, so a change of binding energy between faces includes that of their potentials, and spectra wouldn't show it as it stands. Members can differ in their site and coverage, and their own records have the known errors."], "members": [{"member": "β-Si₃N₄(0001) with 6.0 NH₂ and 6.0 NH per nm²", "note": "3d5/2 of Br (which has no bond to the surface); counted from free HBr's Br bonded to H; its sort is unchecked against measurements", "r²SCAN": -6.17, "HSE06": -6.22, "PBEsol": -6.04}, {"member": "β-Si₃N₄(10-10) with 4.5 NH₂ and 4.5 NH per nm²", "note": "3d5/2 of Br (which has no bond to the surface); counted from free HBr's Br bonded to H; its sort is unchecked against measurements", "r²SCAN": -5.44, "HSE06": -5.49, "PBEsol": -5.32}, {"member": "amorphous Si₃N₄ with 4.3 NH₂ and 4.3 NH per nm²", "note": "3d5/2 of Br (which has no bond to the surface); counted from free HBr's Br bonded to H; its sort is unchecked against measurements", "r²SCAN": -6.03, "HSE06": -6.08, "PBEsol": -5.87}], "agreement": {"margin": 0.1, "all methods": {"on_each_member's_sign": {"agree": 3, "disagree": 0}, "on_each_pair's_order": {"agree": 3, "disagree": 0}}, "HSE06 against r²SCAN": {"on_each_member's_sign": {"agree": 3, "disagree": 0}, "on_each_pair's_order": {"agree": 3, "disagree": 0}, "mean_difference": -0.05, "mean_absolute_difference_as_percent_of_the_mean_size": 0.9, "mean_absolute_difference_in_changes_between_members_as_percent_of_their_mean_size": 0.0}, "PBEsol against r²SCAN": {"on_each_member's_sign": {"agree": 3, "disagree": 0}, "on_each_pair's_order": {"agree": 3, "disagree": 0}, "mean_difference": 0.137, "mean_absolute_difference_as_percent_of_the_mean_size": 2.3, "mean_absolute_difference_in_changes_between_members_as_percent_of_their_mean_size": 5.5}}}, {"quantity": "shift from the substrate's own line, of a surface atom that the species has changed, in eV", "methods_and_checks": ["Plane-wave PAW DFT in VASP 6.6.1, as the difference of total energies with and without a core hole, corrected on a surface for the hole's periodic images. Each functional takes the same structure, which r²SCAN+rVV10 in our DFT code relaxed, mostly from a learned potential's proposal. Each element's binding energies are tied to one measured line, so the functionals' agreement on their size shows little, and it's their changes between members that test them. The runs have a frozen core, and on our test molecules r²SCAN's 2p shifts of Al, Si, P and S were on average 6 to 7% larger than all-electron PySCF's, by up to 0.6 eV, and some metals' were off by as large a share or more. A small shift whose initial- and final-state parts nearly cancel can be off by a larger one. A member with unlike atoms of an element gives the sort that its note names. Unless the quantity names an element, that atom can be of another element from one member to the next, as the one that binds comes first. Outside metals each face has its own zero, its vacuum level, so a change of binding energy between faces includes that of their potentials, and spectra wouldn't show it as it stands. Members can differ in their site and coverage, and their own records have the known errors."], "members": [{"member": "β-Si₃N₄(0001) with 6.0 NH₂ and 6.0 NH per nm²", "note": "1s of surface N bonded to 3 H and Si; its sort is unchecked against measurements", "r²SCAN": 3.54, "HSE06": 3.57, "PBEsol": 3.31}, {"member": "β-Si₃N₄(10-10) with 4.5 NH₂ and 4.5 NH per nm²", "note": "1s of surface N bonded to 3 H and Si; its sort is unchecked against measurements", "r²SCAN": 2.92, "HSE06": 2.94, "PBEsol": 2.69}, {"member": "amorphous Si₃N₄ with 4.3 NH₂ and 4.3 NH per nm²", "note": "1s of surface N bonded to 2 H and 2 Si; its sort is unchecked against measurements", "r²SCAN": 2.46, "HSE06": 2.47, "PBEsol": 2.29}], "agreement": {"margin": 0.1, "all methods": {"on_each_member's_sign": {"agree": 3, "disagree": 0}, "on_each_pair's_order": {"agree": 3, "disagree": 0}}, "HSE06 against r²SCAN": {"on_each_member's_sign": {"agree": 3, "disagree": 0}, "on_each_pair's_order": {"agree": 3, "disagree": 0}, "mean_difference": 0.02, "mean_absolute_difference_as_percent_of_the_mean_size": 0.7, "mean_absolute_difference_in_changes_between_members_as_percent_of_their_mean_size": 1.9}, "PBEsol against r²SCAN": {"on_each_member's_sign": {"agree": 3, "disagree": 0}, "on_each_pair's_order": {"agree": 3, "disagree": 0}, "mean_difference": -0.21, "mean_absolute_difference_as_percent_of_the_mean_size": 7.1, "mean_absolute_difference_in_changes_between_members_as_percent_of_their_mean_size": 5.6}}}]}